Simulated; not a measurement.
{"formula": "SrNi5B2", "space_group": "Immm", "property": "orbital make-up of the electronic states", "method": {"name": "r²SCAN, with Löwdin's projections of the states", "program": "our DFT code", "known_error": "In our tests on 61 crystals, our DFT code and VASP agreed within 0.05 eV on a centre and 1 point on a share nine times in ten, but another choice of orbitals often changes a share by 10 to 60% of itself, and typically moves a centre by 0.1 eV, or by 0.3 for an early metal's d and 0.7 for a metal's p."}, "notes": ["Our DFT code projects the states on free atoms' orbitals, made orthogonal by Löwdin's method, and our own script averages over energy, so counts and shares are approximate.", "A shell's centre is the mean energy of the middle 80% of its filled states, over all its element's atoms, and its marks are the means around their 10% and 90% points. Its count includes its share of the bonds, so a formally empty shell has one too.", "Energies are from the Fermi level, and states are counted down to −12 eV, or −17 for B 2p. A shell may have gaps between its marks, so its centre is a mean and needn't be a level. Weight in a distant band can pull a mark far out, and the centre too.", "Densities of states are of both spins, and are converged to about 5%, except beside narrow peaks and in dips. Those at the Fermi level are averaged over about 0.1 eV, so beside a steep edge they take in its tail.", "The rest of the states lies in shells that aren't named, such as most elements' outer s, or in no orbital, as between the atoms. Most metals' empty p shells aren't projected on, so their neighbours' counts and shares take in part of that weight.", "The empty d shell of Sr is projected on for the shares, and not for the counts.", "The d shell of Sr is wide enough to take in part of the neighbours' states, so its weight at the Fermi level can be too high."], "structure": {"cell": {"a": 3.421, "b": 6.136, "c": 8.94}, "sites": [["Sr", "2a", 0, 0, 0], ["Ni", "2d", 0.5, 0, 0.5], ["Ni", "8l", 0, 0.1875, 0.3321], ["B", "4j", 0.5, 0, 0.2774]], "relaxed_in": "r²SCAN", "starting_structure": "a calculated one from the Alexandria database"}, "values": {"filled_shells": {"Ni 3d": {"electrons_per_atom": 8.9, "centre_eV": -2.08, "lower_mark_eV": -4.0, "upper_mark_eV": -0.8}, "B 2p": {"electrons_per_atom": 2.8, "centre_eV": -4.12, "lower_mark_eV": -5.8, "upper_mark_eV": -1.5}}, "states_at_the_fermi_level_per_eV_per_atom": 0.37, "mean_states_per_eV_per_atom_in_ranges_from_the_fermi_level": {"−1.5 to 0 eV": 1.45, "−0.3 to 0 eV": 0.44, "0 to 0.3 eV": 0.36, "0 to 1.5 eV": 0.43}, "shares_at_the_fermi_level_percent": {"Ni 3d": 69, "B 2p": 15, "Sr 4d": 5, "the rest": 11}, "states_at_the_fermi_level_per_eV_per_atom_of_its_element": {"Sr 4d": 0.16, "Ni 3d": 0.41, "B 2p": 0.23}}, "ground_state": {"method": "r²SCAN", "program": "our DFT code", "energy_above_hull_meV_per_atom": 79, "magnetic_order": "none"}, "notes_on_the_results": {"notes": ["Within 1.5 eV of the Fermi level the density of states, per eV and atom and averaged over about 0.1 eV, is highest (2.87) at −1.05 eV. It stays above half of that from −2.12 to −0.73 eV, which reaches beyond those 1.5 eV. Within 1.5 eV of the Fermi level it is lowest (0.35) at +1.30 eV."]}, "run_times": {"this_property": ["Our DFT code, r²SCAN single point with density of states, 2 runs (8 atoms, 12×12×12 k-mesh, 22×22×22 k-mesh for the density of states): 44 to 45 s each on 16 vCPUs (AMD EPYC).", "Of these, the runs added for the analysis of the shells (methods run: r²SCAN) used 12 vCPU-minutes.", "Of these, the runs added for the analysis of the Fermi level (methods run: r²SCAN) used 12 vCPU-minutes.", "A calculation may also rest on runs that weren't added for it."]}}